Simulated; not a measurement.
{"formula": "Pd5Ag5Au2", "space_group": "C2/m", "property": "Bader charges", "method": {"name": "r²SCAN, with Bader's analysis of the density", "program": "our DFT code", "known_error": "In our tests on over 100 crystals, our DFT code's and VASP's mean charges of an element differed by 0.01 e in the median, and by about 0.3 e at most, in perchlorates, where our DFT code's match a calculation with all the electrons."}, "notes": ["A Bader charge is not an oxidation state: in a salt it's usually smaller, and in an alloy it also counts how the atoms share the space.", "Our own script averages the atoms' charges, and gives any maximum of the density on a bond between two like atoms of a non-metal or metalloid to those atoms.", "Electrons between the atoms, as in an electride, count as an atom's unless the density has a maximum there.", "The values leave out spin–orbit coupling."], "values": {"mean_charges_e": {"Pd": -0.08, "Ag": 0.18, "Au": -0.23}, "mean_basin_volumes_Å3": {"Pd": 16.2, "Ag": 15.4, "Au": 18.4}}, "structure": {"cell": {"a": 11.948, "b": 4.04, "c": 8.991, "beta": 116.13}, "sites": [["Pd", "2a", 0, 0, 0], ["Pd", "4i", 0.1683, 0, 0.5007], ["Pd", "4i", 0.2503, 0, 0.2529], ["Ag", "2d", 0, 0.5, 0.5], ["Ag", "4i", 0.3342, 0, 0.9996], ["Ag", "4i", 0.4134, 0, 0.7482], ["Au", "4i", 0.0835, 0, 0.7481]], "relaxed_in": "r²SCAN", "starting_structure": "a calculated one from the Alexandria database"}, "ground_state": {"method": "r²SCAN", "program": "our DFT code", "energy_above_hull_meV_per_atom": 6, "magnetic_order": "none"}, "run_times": {"this_property": ["Our DFT code, r²SCAN single point with Bader charges (12 atoms, 480 k-points): 23 s on 16 vCPUs (AMD EPYC)."]}}